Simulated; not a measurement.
{"formula": "La12Co6Si", "space_group": "Im-3", "property": "magnetic ground state among collinear orders", "method": {"name": "r²SCAN", "program": "dft", "known_error": "On metals of V to Ni other than oxides and halides in our tests, it told rightly whether a magnet has a net moment or is an antiferromagnet in 82 of 96, made strong magnets' net moments 14% too large on average, and gave moments to 13 of 22 that have no magnetic order. Its competing phases and elements may have used any of our builds. Put on one zero, their energies agreed within 0.13 meV per atom in nine of ten, but about one magnetic run in fifty ended in another state."}, "notes": ["The moments are spins alone, and a site's is that within a sphere whose radius is about 0.4 of its atom's shortest bond.", "Moments that are too large can reverse the polarisation's sign, as they do in iron.", "r²SCAN puts the magnetic metals Cr, Fe and Co too low in energy beside many of their compounds, so one that has been made can seem unstable, most of all where that element is among its competing phases.", "In our tests r²SCAN made most magnetic metals' net moments too large, a few by over half. A weak moment can be several times too large, and even a large one may not be real."], "caution": "Some of these results are doubtful; see the notes after them.", "values": {"magnetic_order": "ferrimagnetic", "kind_of_order_is_decided_in_this_method": false, "net_moment_μB_per_formula_unit": 0.67, "magnetisation_T": 0.015, "site_moments_μB": {"La": [0.0, -0.07], "Co": [0.91, 0.88, -0.97]}, "spin_polarisation_at_fermi_level_percent": -3, "list_of_orders": [{"order": "the ground state's order (spins opposed in 2/3 of the Co–Co pairs at 4.08 Å and 2/3 at 6.50 Å)", "energy_meV_per_magnetic_atom": -15.8}, {"order": "spins opposed in 1/3 of the Co–Co pairs at 4.08 Å and 2/3 at 6.50 Å", "energy_meV_per_magnetic_atom": -12.3}, {"order": "spins opposed in all of the Co–Co pairs at 4.08 Å and half at 6.50 Å (0.9 μB on only 2/3 of the Co)", "energy_meV_per_magnetic_atom": -2.0}, {"order": "spins opposed in all of the Co–Co pairs at 4.08 Å and all at 6.50 Å (0.9 μB on only 2/3 of the Co)", "energy_meV_per_magnetic_atom": -2.0}, {"order": "parallel spins", "energy_meV_per_magnetic_atom": 0}]}, "structure": {"cell": {"a": 10.118}, "sites": [["La", "24g", 0, 0.1895, 0.3068], ["Co", "12e", 0.112, 0, 0.5], ["Si", "2a", 0, 0, 0]], "relaxed_in": "r²SCAN", "starting_structure": "a calculated one from the Alexandria database"}, "ground_state": {"method": "r²SCAN", "program": "dft", "energy_above_hull_meV_per_atom": 98}, "notes_on_the_results": {"notes": ["By their coarse meshes of k-points, the list's energies can be several meV off.", "The polarisation is averaged over about 0.1 eV, and is negative since it favours the minority spin.", "The magnetic order is undecided, since the lowest states are too close to rank with confidence. One of them has opposed spins and no net moment, and the values are for another. Spins are parallel out to 2.27 Å, and opposed in 2/3 of the Co–Co pairs at 4.09 Å.", "This is the lowest state found from ten collinear starts. The list's distances and energies, per Co, are from rougher runs with fewer k-points, on the structure relaxed from parallel spins. With the two compared states relaxed and with the full k-points, this state lies 15.5 meV per Co below parallel spins. The list leaves out further states, from +1.4 up.", "By our own fit to the orders' energies, the couplings compete. So a non-collinear order, which this search leaves out, is likely to be lower.", "In its magnetic order, a distortion strains the crystal by up to 0.3% and shifts atoms by up to 0.02 Å, which is averaged out in the structure that is given."]}}